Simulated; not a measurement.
{"formula": "Pb(SH)2", "space_group": "Pm", "property": "electric field gradients and quadrupole couplings", "method": {"name": "r²SCAN", "program": "dft", "known_error": "In our tests on 74 crystals, 83 quadrupole couplings of various elements lay typically 10% from the measured ones, and within 25% four times in five, though small ones can be far off."}, "notes": ["The gradients are for atoms at rest. Vzz is the tensor's principal value of largest size. A coupling is the size of eQVzz/h, for the isotope's tabulated quadrupole moment Q (Stone, IAEA, INDC(NDS)-0833, 2021). A site's number counts its element's sites in the structure's order.", "Spin–orbit coupling is left out, which can move the gradients at and beside Pb. In our tests it moved some heavy elements' by next to nothing, and Bi's in Bi₂Se₃ by over half.", "We haven't compared a gradient at Pb with measurement, so the known error doesn't cover it.", "Our tests had no ²H.", "The remaining notes are on the crystal's structure and ground state.", "Without spin–orbit coupling, the gap in r²SCAN of a compound of Pb, Bi or Po can be far wider than the real one, as it is in PbTe and Bi₂Te₃.", "With spin–orbit coupling a gap in r²SCAN is usually too narrow, so it needn't be nearer the real one than the gap without."], "caution": "Some of these results are doubtful; see the notes after them.", "structure": {"cell": {"a": 4.235, "b": 4.327, "c": 6.041, "beta": 106.89}, "sites": [["Pb", "1a", 0, 0, 0], ["H", "1a", 0.499, 0, 0.5332], ["H", "1b", 0.6108, 0.5, 0.2259], ["S", "1a", 0.8206, 0, 0.5438], ["S", "1b", 0.5035, 0.5, -0.0082]], "relaxed_in": "r²SCAN", "starting_structure": "a calculated one from the Alexandria database"}, "values": {"sites": {"Pb": {"Vzz_1e21_V_per_m2": -43.6, "asymmetry": 0.11}, "H1": {"Vzz_1e21_V_per_m2": 2.26, "asymmetry": 0.09, "isotope": "2H", "quadrupole_coupling_size_MHz": 0.156, "highest_NQR_line_MHz": 0.12}, "H2": {"Vzz_1e21_V_per_m2": 1.99, "asymmetry": 0.01, "isotope": "2H", "quadrupole_coupling_size_MHz": 0.137, "highest_NQR_line_MHz": 0.103}, "S1": {"Vzz_1e21_V_per_m2": -16.8, "asymmetry": 0.91, "Vzz_axis": "along b", "isotope": "33S", "quadrupole_coupling_size_MHz": 28.2, "highest_NQR_line_MHz": 15.9}, "S2": {"Vzz_1e21_V_per_m2": 11.0, "asymmetry": 0.09, "Vzz_axis": "towards a neighbouring H", "isotope": "33S", "quadrupole_coupling_size_MHz": 18.4, "highest_NQR_line_MHz": 9.22}}}, "ground_state": {"method": "r²SCAN", "program": "dft", "energy_above_hull_meV_per_atom": 45, "magnetic_order": "none"}, "notes_on_the_results": {"notes": ["By Löwdin's projections, S1's p orbital along the axis of Vzz holds 1.90 electrons, and the two across it 1.38 each on average; S2's p orbital along the axis of Vzz holds 1.27 electrons, and the two across it 1.64 each on average. These counts move charge from anions to cations, so they compare only between sites with like neighbours, and to about 0.03 electron. In our tests such counts followed large changes of a gradient, but not always those of about 10%.", "Where the asymmetry is near 1, Vzz's sign and axis say little.", "The remaining notes are on the crystal's structure and ground state.", "The crystal's relaxation moved far from the starting structure."]}, "run_times": {"this_property": ["r²SCAN single point with electric field gradients (5 atoms, 350 k-points): 19 s on 4 vCPUs (Intel Xeon).", "r²SCAN single point (5 atoms, 350 k-points): 20 s on 4 vCPUs (Intel Xeon).", "Together these used 2.6 vCPU-minutes."]}}